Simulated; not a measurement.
{"formula": "Rb4Y3USe8", "space_group": "R-3m", "property": "relaxed structure and formation energy", "method": {"name": "r²SCAN+rVV10", "program": "dft", "known_error": "On compounds of Pa to Cm in our tests, with or without rVV10, it missed over 50 measured formation enthalpies by 0.07 to 0.08 eV per atom and 147 volumes by 2.2% on average."}, "notes": ["A learned potential took the relaxation's first steps, and DFT finished it. No distortion of lower symmetry was looked for, except any that an order of spins or orbitals brings, so the crystal may be unstable against one.", "The values with spin–orbit coupling rest on a further run, with no atom moved and the spins started along c. All the others leave it out. With Pa to Cm we haven't tested the coupling's effect on the formation energy against measurement, and it can differ much between functionals and between programs.", "The hull is built from a list of measured and predicted phases of these elements, in the same method. Most of those were relaxed by a learned potential and then loosely by DFT, which in a few left the potential's cell as it was.", "In our tests the cohesive energies of 22 transition metals missed by 0.4 eV per atom on average, and a compound carries its elements' errors in proportion.", "In our tests the cohesive energies of Th to Cm missed by up to 1 eV per atom.", "A label such as Rb1 counts that element's sites, in the structure's order.", "The formation energy is relative to bcc Rb, hcp Y (ferromagnetic in r²SCAN+rVV10, unlike the real metal; the moments lower that metal by about 40 meV per Y atom), α-U and trigonal Se.", "Our list of phases has no other structure of this formula, so none was compared.", "A partly filled 5f shell has several states in r²SCAN, and a calculation can end in one that is up to 0.1 eV per atom above the lowest, with another gap and another ranking of the magnetic orders.", "The moments on uranium are the spins alone, without the orbital moment, which opposes the spin and is usually as large or larger. The real moments on uranium, and their order, may be quite different, or they may vanish.", "Uranium has no stable isotope, so this crystal is radioactive.", "Its two gaps alone don't show whether spin–orbit coupling has inverted the bands.", "With spin–orbit coupling a gap in r²SCAN+rVV10 is usually too narrow, unless the bands are inverted, so it needn't be nearer the real one than the gap without.", "r²SCAN+rVV10 can choose the wrong magnetic order, or give one to a crystal that really has none."], "caution": "Some of these results are doubtful; see the notes after them.", "values": {"formation_energy_eV_per_atom": -1.93, "energy_above_hull_meV_per_atom": 6, "cohesive_energy_eV_per_atom": 4.68, "band_gap_eV": 0.23, "density_g_per_cm3": 5.01, "volume_Å3_per_atom": 30.65, "magnetic_order": "ferromagnetic", "kind_of_order_is_decided_in_this_method": false, "net_moment_μB_per_formula_unit": 3.0, "formation_energy_with_spin_orbit_eV_per_atom": -1.924, "band_gap_with_spin_orbit_eV": 0.07, "dimensions_of_bonding": 3, "is_polar": false, "nearest_neighbours_Å": {"Y–Se": 2.89, "U–Se": 2.95, "Rb–Se": 3.38}, "neighbours": {"Rb1": "6 Se at 3.38 Å [RbSe₆ octahedron, angles 76 to 104°]", "Rb2": "6 Se at 3.42 Å [RbSe₆ octahedron, angles 76 to 104°]", "Y": "6 Se (4 at 2.89 and 2 at 2.90 Å) [YSe₆ octahedron, angles 86 to 94°]", "U": "6 Se at 2.95 Å [USe₆ octahedron, angles 86 to 94°]", "Se1": "3 Y at 2.90 Å and 3 Rb at 3.42 Å", "Se2": "2 Y at 2.89 Å, 1 U at 2.95 Å and 3 Rb (1 at 3.38 and 2 at 3.42 Å)"}, "lowest_mixture_of_other_formulas": [{"formula": "RbYSe2", "space_group": "R-3m", "share_of_atoms": 0.75, "formation_energy_eV_per_atom": -2.043, "structure_is_by_analogy": true}, {"formula": "RbUSe2", "space_group": "R-3m", "share_of_atoms": 0.25, "formation_energy_eV_per_atom": -1.616, "structure_is_from": "Alexandria"}], "energy_above_that_mixture_meV_per_atom": 6}, "structure": {"cell": {"a": 8.462, "c": 23.723}, "sites": [["Rb", "3a", 0, 0, 0], ["Rb", "9e", 0.5, 0, 0], ["Y", "9d", 0.5, 0, 0.5], ["U", "3b", 0, 0, 0.5], ["Se", "6c", 0, 0, 0.2324], ["Se", "18h", 0.1637, 0.8363, 0.1001]], "relaxed_in": "r²SCAN+rVV10", "before_relaxation": {"source": "a calculated one from the Alexandria database", "space_group": "R-3m", "cell": {"a": 8.514, "c": 24.027}, "sites": [["Rb", "3a", 0, 0, 0], ["Rb", "9e", 0.5, 0, 0], ["Y", "9d", 0.5, 0, 0.5], ["U", "3b", 0, 0, 0.5], ["Se", "6c", 0, 0, 0.2319], ["Se", "18h", 0.1657, 0.8343, 0.1011]]}}, "notes_on_the_results": {"notes": ["Through its 6 Se, Y shares edges with 4 Y and 2 U. Through its 6 Se, U shares edges with 6 Y. That count leaves out Rb.", "The magnetic order is undecided, since the lowest states are too close to rank with confidence. The spins lie 8.5 Å or more apart and hardly couple, so they would be paramagnetic at all but the lowest temperatures.", "The gap depends on the order: in r²SCAN+rVV10 and on the same k-points, another state, with opposed spins and no net moment, has a gap that is 0.07 eV wider.", "Whether the band gap is direct is left open, since the calculated cell is nearly 4 copies of a smaller one, whose bands it folds together. r²SCAN puts the filled 5f levels of uranium too high and the empty ones too low, so the real gap may be much wider than r²SCAN's."]}, "run_times": {"relaxation_and_ground_state": ["The learned potential PET-OMat, first guess at the structure, which DFT may not use (16 atoms): 7 s on 4 vCPUs (Intel Xeon).", "r²SCAN+rVV10 single point, 4 runs (16 atoms): from 42 s (3×3×3 k-mesh, light settings) to 1.8 min (25 k-points, spin-polarised) on 4 vCPUs (Intel Xeon), summing to 5.6 min.", "r²SCAN+rVV10 single point, 7 runs (spin-polarised): from 25 s (16 atoms, 98 k-points) to 3.2 min (32 atoms, 49 k-points) on 16 vCPUs, summing to 12 min.", "r²SCAN+rVV10 relaxation (16 atoms, 50 k-points, spin-polarised, 6 steps): 75 s on 16 vCPUs (AMD EPYC).", "r²SCAN+rVV10 single point with band energies, 4 runs (16 atoms, spin-polarised): from 36 s (98 k-points, bands at 48 k-points) to 76 s (98 k-points, bands at 3 k-points) on 16 vCPUs, summing to 3.7 min.", "r²SCAN+rVV10+SOC single point with band energies, 2 runs (16 atoms, 3×3×3 k-mesh): 4.8 min (bands at 11 k-points) and 7.5 min (with a search for the band edges over many further k-points) on 16 vCPUs (AMD EPYC).", "Together these used 8.2 vCPU-hours."]}}